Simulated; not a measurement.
{"formula": "PdCd", "space_group": "P4/mmm", "property": "optical response and colour of a metal", "method": {"name": "r²SCAN", "program": "dft", "known_error": "In our tests on 21 metals, its reflectance near 633 nm missed the measured one by 4 percentage points in the median, but by 19 to 28 in copper, TiN and AuAl₂, and in an earlier test by 38 in VN."}, "notes": ["The spectrum is that of independent particles, without local fields or spin–orbit coupling. The free electrons' damping isn't calculated, but taken as 0.1 eV. The transitions between bands are smeared by 0.1 eV, and their lifetimes, which would smooth peaks and dips, are left out.", "A reflectance is a flat surface's at normal incidence, and the colour is that of its mirror reflection in daylight. They and ε are means over polarisations. The film is free-standing and has that mean ε, and the sunlight is AM1.5G. The sphere is far smaller than the wavelength, and a value for a range is a mean over photon energy.", "The lowest plasmon is taken as the first energy at which ε₁ rises through zero with an ε₂ under 2, or under 5 if that zero is sharp."], "values": {"unscreened_plasma_energy_of_free_electrons_eV": 7.18, "least_unscreened_plasma_energy_over_polarisations_eV": 6.33, "polarisation_of_plasmon_and_onset": "along c", "lowest_plasmon_eV": null, "interband_onset_eV": null, "reflectance_percent": {"450 nm": 51, "550 nm": 55, "633 nm": 61, "650 nm": 63}, "permittivity_at_633_nm": {"ε1": -6.5, "ε2": 10}, "interband_ε2": {"0.5 eV": 17, "0.75 eV": 17, "1 eV": 14, "1.25 eV": 12, "1.5 eV": 9.7, "2 eV": 9.7, "3 eV": 6.9, "5 eV": 5.4}, "plasmonic_quality_−ε1/ε2_at_633_nm": 0.63, "colour_CIELAB": {"L*": 79, "a*": 4, "b*": 5, "C*": 6}, "sunlight_absorbed_by_an_opaque_piece_percent": 32, "daylight_through_a_10_nm_film_percent": 39, "width_of_hyperbolic_range_eV": 0.0, "absorption_of_a_small_sphere_in_water_um2_per_um3": {"400 to 700 nm": 28, "700 to 1350 nm": 4.9}, "mean_interband_ε2_from_800_to_2500_nm": 14}, "structure": {"cell": {"a": 3.031, "c": 3.679}, "sites": [["Pd", "1a", 0, 0, 0], ["Cd", "1d", 0.5, 0.5, 0.5]], "relaxed_in": "r²SCAN", "starting_structure": "a measured one from the Crystallography Open Database"}, "ground_state": {"method": "r²SCAN", "program": "dft", "energy_above_hull_meV_per_atom": 0, "magnetic_order": "none"}, "notes_on_the_results": {"notes": ["The free electrons' plasma energy is 7.18 eV (6.3 across c and 8.6 along c). The plasmon is given for light polarised along c, where the crystal conducts best. That polarisation's ε₁ first rises through zero at 6.97 eV, but with an ε₂ of 2.9 that is too damped to count as a plasmon. With such a loss a zero counts only if its width is under a fifth of its energy, and this one's width is more than that energy. That polarisation has no plasmon up to 24 eV.", "Up to 8 eV, the mean ε₂ of the transitions between bands has a local peak of 7.7 at 4.0 eV. For light polarised along c, the ε₂ of the transitions between bands is already over 1 at 0.3 eV, the lowest energy that is looked at, so no onset is given.", "At 633 nm, by axis, ε is −4.9 + 12i across c and −9.8 + 6.3i along c. Depending on the polarisation, it reflects 55% across c and 74% along c, a contrast of 18 points by the unrounded values.", "Between 0.5 and 5 eV, a small sphere of it in water absorbs with its most prominent peak at 3.23 eV, where its cross-section for each volume is 48 μm² per μm³ and ε is −2.5 + 5.9i for the polarisation that absorbs most. By 5 eV that cross-section has risen further, to 88. The sphere's plasmon needs ε₁ near −3.5 and a small ε₂.", "From 3.35 eV to 4.20 eV, ε₁ is negative for one polarisation and positive for another, and that is the widest of several such stretches. But to count as hyperbolic it has to be larger in size than ε₂ in both, and no such range is 0.05 eV wide. Within that stretch it comes nearest at 3.48 eV, where ε is 0.70 + 7.0i across c and −0.61 + 6.0i along c."]}, "run_times": {"this_property": ["r²SCAN single point with independent-particle optics (2 atoms, 1,568 k-points, 16 empty bands): 4.7 min on 4 vCPUs (AMD EPYC)."]}}